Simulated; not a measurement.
{"formula": "HfMn2Pt9", "space_group": "P4/mmm", "property": "pair of antisites", "of": {"defect": "Hf and Mn on each other's sites", "charge": 0}, "method": {"name": "r²SCAN supercell, relaxed in a fixed cell", "program": "dft", "known_error": "It wasn't checked against measurement; in our tests larger cells changed it by up to 0.52 eV, and may change it by more where the two atoms aren't neighbours or leave their sites."}, "notes": ["Two nearby atoms of unlike elements, from among Hf, Mn and Pt, were exchanged in a ferromagnetic supercell of 96 atoms that repeats every 11.2 Å, and all atoms were relaxed in the fixed cell.", "An element's sites are numbered in the order in which the structure lists them.", "The values leave out spin–orbit coupling.", "The remaining notes are on the crystal's structure and ground state.", "r²SCAN can give a metal moments that are too large, or that the real one lacks, and can choose the wrong order."], "caution": "Some of these results are doubtful; see the notes after them.", "values": {"energy_to_exchange_two_nearby_atoms_eV": -0.1}, "structure": {"cell": {"a": 3.948, "c": 11.817}, "sites": [["Hf", "1a", 0, 0, 0], ["Mn", "2g", 0, 0, 0.3385], ["Pt", "1c", 0.5, 0.5, 0], ["Pt", "2e", 0, 0.5, 0.5], ["Pt", "2h", 0.5, 0.5, 0.3348], ["Pt", "4i", 0, 0.5, 0.17]], "relaxed_in": "r²SCAN", "starting_structure": "a calculated one from the Alexandria database"}, "ground_state": {"method": "r²SCAN", "program": "dft", "energy_above_hull_meV_per_atom": 8, "magnetic_order": "ferromagnetic"}, "notes_on_the_results": {"notes": ["The cheapest pair is Hf–Mn (4.00 Å), whose exchange takes −0.10 eV. Since that is below zero, the crystal is lower with some atoms exchanged than in this order.", "The mean distance to the atoms that were nearest to each site goes from 2.81 to 2.79 Å with Mn on Hf's site (12 Pt) and from 2.78 to 2.80 Å with Hf on Mn's site (12 Pt).", "The exchanged atoms' moments: Mn +4.2 μB, against +4.1 on its own site. Each is counted in a sphere whose size follows the atom's shortest bond, so part of a change can come from that. It changes the crystal's net moment by +0.29 μB.", "A learned potential (PET-OMat) gave DFT its first guess, and found no other low minimum by pushing the atoms around this pair, leaving aside any in which it goes back. Further pairs were relaxed only with that potential, which puts Mn–Pt2 (2.75 Å), Mn–Pt3 (2.79 Å), Mn–Pt4 (2.80 Å) and 5 more higher, though it can misrank them."]}, "run_times": {"this_property": ["The learned potential PET-OMat, relaxations of a supercell with an antisite pair (96 atoms, 9 defect positions): 33 s on 16 vCPUs (AMD EPYC).", "r²SCAN relaxation in a fixed cell, 2 runs (96 atoms, 3×3×3 k-mesh, spin-polarised, 4 steps): 4.1 to 6.8 min each on 16 vCPUs (Intel Xeon).", "r²SCAN single point, 3 runs (spin-polarised): from 23 s (12 atoms, 768 k-points) to 6.5 min (96 atoms, 96 k-points) on 16 vCPUs, summing to 13 min.", "r²SCAN single point (12 atoms, 216 k-points, spin-polarised): 38 s on 4 vCPUs (Intel Xeon).", "Together these used 6.6 vCPU-hours.", "Its runs, timed or not, include those on the perfect crystal."]}}